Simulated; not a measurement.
{"series": "Guests between the atoms in Sc2O3 (Ia-3)", "what_changes": "the guest", "about": "These values are gathered from the members' own records, and the series may have further members that aren't given here. A pair of members is compared in the methods that have both. The methods disagree on it if two put it in opposite orders, each by more than any stated margin, and it's otherwise too close to tell if one is within that margin. Signs are counted likewise. A percentage is null where the mean size is within the margin. Agreement between methods doesn't show that they're right.", "quantities": [{"quantity": "the donor level, at which it stops being positive, in eV below the conduction-band bottom", "methods_and_checks": ["Each member is one guest atom in a supercell at one k-point, corrected for the cell's size, and usually by a larger cell in r²SCAN, which in narrow gaps has four. With VASP its structures were searched for in PBEsol and relaxed in r²SCAN, with rVV10 where that is named. The hybrids HSE06 and DD-RSH-CAM, in our DFT code, start mainly from those and from each other's, and r²SCAN's levels are set against HSE06's band edges, so the three aren't independent. Spin–orbit coupling is left out. Where an element has several sites, members may be on different ones. A value that isn't settled is left out, and the members' own records have further doubts. On 104 measured levels r²SCAN was 14% of the gap off on average, which passed our mark. It missed on 3d metals on a site and in Ge. On 105 measured levels HSE06 was 13% of the gap off on average, which passed our mark. It missed on 3d metals on a site, on interstitials and in Ge. On 98 measured levels DD-RSH-CAM was 16% of the gap off on average, which passed our mark. It missed on 3d metals on a site, on interstitials, in Ge, on single acceptors, on interstitial hydrogen and on 3d metals. The tests of the method as it's run here weren't blind: the calculation, and our rules for which values count, were refined after results on those cases had been seen, though nothing was fitted to them. In earlier blind tests against measurement, all three passed our mark on hydrogen and missed it on single donors, and r²SCAN passed it on 3d metals and missed it on single acceptors. A level in the gap is never negative, so the tally of signs says nothing here."], "members": [{"member": "H", "note": "It is (+1/−1) in each method.", "r²SCAN": 2.07, "HSE06": 1.91, "DD-RSH-CAM": 2.57}, {"member": "Li", "note": "None is counted, though there may be one, in r²SCAN.", "HSE06": 0.27, "DD-RSH-CAM": 0.84}, {"member": "B", "note": "It was also given starting structures that our other runs suggested, which other members may have lacked. At a charge of −2 and −3 it has taken one O's site in r²SCAN, so the atom without a site is the host's.", "r²SCAN": 1.3, "HSE06": 1.1, "DD-RSH-CAM": 1.69}, {"member": "N", "note": "It is (+2/0) in DD-RSH-CAM. At a charge of −3 it has taken one O's site in r²SCAN, so the atom without a site is the host's.", "r²SCAN": 3.7, "HSE06": 3.5, "DD-RSH-CAM": 4.26}, {"member": "F", "note": "It is (+1/−1) in each method. At a charge of +3 and +1 it has taken one O's site in r²SCAN, so the atom without a site is the host's.", "r²SCAN": 4.38, "HSE06": 4.19, "DD-RSH-CAM": 4.89}, {"member": "Na", "r²SCAN": 0.77, "HSE06": 0.6, "DD-RSH-CAM": 1.18}, {"member": "Mg", "r²SCAN": 0.73, "HSE06": 0.58, "DD-RSH-CAM": 1.16}, {"member": "Al", "note": "It is (+3/0) in DD-RSH-CAM. It was also given starting structures that our other runs suggested, which other members may have lacked.", "r²SCAN": 1.14, "HSE06": 1.01, "DD-RSH-CAM": 1.61}, {"member": "Si", "note": "It is (+2/0) in DD-RSH-CAM.", "r²SCAN": 1.19, "HSE06": 1.15, "DD-RSH-CAM": 1.82}, {"member": "P", "note": "It is (+1/−1) in each method. At a charge of −1 it has taken one O's site in r²SCAN, so the atom without a site is the host's.", "r²SCAN": 1.88, "HSE06": 1.78, "DD-RSH-CAM": 2.47}, {"member": "Cl", "note": "It is (+1/−1) in each method. It was also given starting structures that our other runs suggested, which other members may have lacked. At a charge of +2 and +1 it has taken one O's site in r²SCAN, so the atom without a site is the host's.", "r²SCAN": 3.51, "HSE06": 3.4, "DD-RSH-CAM": 4.06}, {"member": "Ar", "note": "It is (+2/0) in each method. At a charge of +2 it has taken one O's site in r²SCAN, so the atom without a site is the host's. Its charges are probably the host's.", "r²SCAN": 4.41, "HSE06": 4.28, "DD-RSH-CAM": 5.01}, {"member": "K", "note": "It isn't settled in HSE06. It was also given starting structures that our other runs suggested, which other members may have lacked.", "r²SCAN": 0.7, "DD-RSH-CAM": 1.26}, {"member": "Ti", "r²SCAN": 1.1, "HSE06": 0.65, "DD-RSH-CAM": 0.82}, {"member": "Cr", "r²SCAN": 1.03, "HSE06": 0.65, "DD-RSH-CAM": 0.75}, {"member": "Fe", "r²SCAN": 1.3, "HSE06": 0.75, "DD-RSH-CAM": 0.8}, {"member": "Co", "note": "It is (+1/−1) in r²SCAN and HSE06.", "r²SCAN": 0.83, "HSE06": 0.24, "DD-RSH-CAM": 0.54}, {"member": "Ni", "r²SCAN": 2.09, "HSE06": 1.41, "DD-RSH-CAM": 1.0}, {"member": "Cu", "note": "It is (+1/−1) in r²SCAN. It isn't settled in HSE06 and DD-RSH-CAM.", "r²SCAN": 0.99}, {"member": "Zn", "note": "It is (+2/0) in each method.", "r²SCAN": 1.31, "HSE06": 1.15, "DD-RSH-CAM": 1.68}, {"member": "As", "note": "It is (+1/−3) in each method. At a charge of +3 it has taken one Sc's site in r²SCAN, so the atom without a site is the host's. At a charge of −3 it has taken one O's site in r²SCAN, so the atom without a site is the host's.", "r²SCAN": 1.74, "HSE06": 1.66, "DD-RSH-CAM": 2.39}, {"member": "Mo", "note": "It was also given starting structures that our other runs suggested, which other members may have lacked. At a charge of +6 and +5 it has taken one Sc's site in r²SCAN, so the atom without a site is the host's.", "r²SCAN": 1.58, "HSE06": 1.4, "DD-RSH-CAM": 1.96}, {"member": "Ru", "r²SCAN": 1.3, "HSE06": 1.09, "DD-RSH-CAM": 1.55}, {"member": "Pd", "r²SCAN": 2.8, "HSE06": 2.73, "DD-RSH-CAM": 3.26}, {"member": "Ag", "note": "It is (+1/−1) in each method.", "r²SCAN": 1.14, "HSE06": 1.04, "DD-RSH-CAM": 1.66}, {"member": "Ta", "note": "It was also given starting structures that our other runs suggested, which other members may have lacked. At a charge of +5 and +4 it has taken one Sc's site in r²SCAN, so the atom without a site is the host's.", "r²SCAN": 1.57, "HSE06": 1.4, "DD-RSH-CAM": 2.0}, {"member": "W", "note": "It was also given starting structures that our other runs suggested, which other members may have lacked. At a charge of +6 and +5 it has taken one Sc's site in r²SCAN, so the atom without a site is the host's.", "r²SCAN": 1.51, "HSE06": 1.32, "DD-RSH-CAM": 1.92}, {"member": "Pt", "note": "It is (+2/0) in each method.", "r²SCAN": 3.14, "HSE06": 2.99, "DD-RSH-CAM": 3.7}, {"member": "Au", "note": "It is (+1/−1) in each method. It has no larger supercell. It was also given starting structures that our other runs suggested, which other members may have lacked.", "r²SCAN": 1.83, "HSE06": 1.75, "DD-RSH-CAM": 2.46}], "agreement": {"margin": 0.05, "all methods": {"on_each_member's_sign": {"agree": 28, "disagree": 0}, "on_each_pair's_order": {"agree": 314, "disagree": 37, "too_close_to_tell": 26}}, "DD-RSH-CAM against r²SCAN": {"on_each_member's_sign": {"agree": 27, "disagree": 0}, "on_each_pair's_order": {"agree": 293, "disagree": 36, "too_close_to_tell": 22}, "mean_difference": 0.312, "mean_absolute_difference_as_percent_of_the_mean_size": 26.6, "mean_absolute_difference_in_changes_between_members_as_percent_of_their_mean_size": 34.2}, "HSE06 against r²SCAN": {"on_each_member's_sign": {"agree": 26, "disagree": 0}, "on_each_pair's_order": {"agree": 292, "disagree": 9, "too_close_to_tell": 24}, "mean_difference": -0.216, "mean_absolute_difference_as_percent_of_the_mean_size": 11.4, "mean_absolute_difference_in_changes_between_members_as_percent_of_their_mean_size": 14.4}}}, {"quantity": "the acceptor level, at which it turns negative, in eV above the valence-band top", "methods_and_checks": ["Each member is one guest atom in a supercell at one k-point, corrected for the cell's size, and usually by a larger cell in r²SCAN, which in narrow gaps has four. With VASP its structures were searched for in PBEsol and relaxed in r²SCAN, with rVV10 where that is named. The hybrids HSE06 and DD-RSH-CAM, in our DFT code, start mainly from those and from each other's, and r²SCAN's levels are set against HSE06's band edges, so the three aren't independent. Spin–orbit coupling is left out. Where an element has several sites, members may be on different ones. A value that isn't settled is left out, and the members' own records have further doubts. On 104 measured levels r²SCAN was 14% of the gap off on average, which passed our mark. It missed on 3d metals on a site and in Ge. On 105 measured levels HSE06 was 13% of the gap off on average, which passed our mark. It missed on 3d metals on a site, on interstitials and in Ge. On 98 measured levels DD-RSH-CAM was 16% of the gap off on average, which passed our mark. It missed on 3d metals on a site, on interstitials, in Ge, on single acceptors, on interstitial hydrogen and on 3d metals. The tests of the method as it's run here weren't blind: the calculation, and our rules for which values count, were refined after results on those cases had been seen, though nothing was fitted to them. In earlier blind tests against measurement, all three passed our mark on hydrogen and missed it on single donors, and r²SCAN passed it on 3d metals and missed it on single acceptors. A level in the gap is never negative, so the tally of signs says nothing here."], "members": [{"member": "H", "note": "It is (+1/−1) in each method.", "r²SCAN": 3.62, "HSE06": 3.8, "DD-RSH-CAM": 4.7}, {"member": "Li", "note": "None is counted, though there may be one, in each method."}, {"member": "B", "note": "It was also given starting structures that our other runs suggested, which other members may have lacked. At a charge of −2 and −3 it has taken one O's site in r²SCAN, so the atom without a site is the host's.", "r²SCAN": 4.61, "HSE06": 4.76, "DD-RSH-CAM": 5.79}, {"member": "N", "note": "At a charge of −3 it has taken one O's site in r²SCAN, so the atom without a site is the host's.", "r²SCAN": 2.77, "HSE06": 2.89, "DD-RSH-CAM": 3.88}, {"member": "F", "note": "It is (+1/−1) in each method. At a charge of +3 and +1 it has taken one O's site in r²SCAN, so the atom without a site is the host's.", "r²SCAN": 1.31, "HSE06": 1.52, "DD-RSH-CAM": 2.39}, {"member": "Na", "note": "None is counted, though there may be one, in each method."}, {"member": "Mg", "note": "None is counted, though there may be one, in each method."}, {"member": "Al", "note": "It was also given starting structures that our other runs suggested, which other members may have lacked.", "r²SCAN": 5.07, "HSE06": 5.22, "DD-RSH-CAM": 6.21}, {"member": "Si", "note": "It is (0/−2) in HSE06 and DD-RSH-CAM.", "r²SCAN": 4.78, "HSE06": 5.0, "DD-RSH-CAM": 5.99}, {"member": "P", "note": "It is (+1/−1) in each method. At a charge of −1 it has taken one O's site in r²SCAN, so the atom without a site is the host's.", "r²SCAN": 3.81, "HSE06": 3.93, "DD-RSH-CAM": 4.81}, {"member": "Cl", "note": "It is (+1/−1) in each method. It was also given starting structures that our other runs suggested, which other members may have lacked. At a charge of +2 and +1 it has taken one O's site in r²SCAN, so the atom without a site is the host's.", "r²SCAN": 2.18, "HSE06": 2.32, "DD-RSH-CAM": 3.21}, {"member": "Ar", "note": "At a charge of +2 it has taken one O's site in r²SCAN, so the atom without a site is the host's. Its charges are probably the host's.", "r²SCAN": 5.03, "HSE06": 5.24, "DD-RSH-CAM": 6.23}, {"member": "K", "note": "None is counted, though there may be one, in r²SCAN and DD-RSH-CAM. It isn't settled in HSE06. It was also given starting structures that our other runs suggested, which other members may have lacked."}, {"member": "Ti", "r²SCAN": 5.14, "HSE06": 5.46, "DD-RSH-CAM": 6.6}, {"member": "Cr", "note": "None is counted, though there may be one, in each method."}, {"member": "Fe", "note": "It is (0/−2) in r²SCAN. None was found in HSE06.", "r²SCAN": 5.53, "DD-RSH-CAM": 6.94}, {"member": "Co", "note": "It is (+1/−1) in r²SCAN and HSE06.", "r²SCAN": 4.87, "HSE06": 5.47, "DD-RSH-CAM": 6.97}, {"member": "Ni", "note": "None is counted, though there may be one, in each method."}, {"member": "Cu", "note": "It is (+1/−1) in r²SCAN. It isn't settled in HSE06 and DD-RSH-CAM.", "r²SCAN": 4.7}, {"member": "Zn", "note": "It is (0/−2) in r²SCAN and HSE06.", "r²SCAN": 5.18, "HSE06": 5.34, "DD-RSH-CAM": 6.31}, {"member": "As", "note": "It is (+1/−3) in each method. At a charge of +3 it has taken one Sc's site in r²SCAN, so the atom without a site is the host's. At a charge of −3 it has taken one O's site in r²SCAN, so the atom without a site is the host's.", "r²SCAN": 3.96, "HSE06": 4.05, "DD-RSH-CAM": 4.89}, {"member": "Mo", "note": "None is counted, though there may be one, in each method. It was also given starting structures that our other runs suggested, which other members may have lacked. At a charge of +6 and +5 it has taken one Sc's site in r²SCAN, so the atom without a site is the host's."}, {"member": "Ru", "note": "None is counted, though there may be one, in r²SCAN. It isn't settled in HSE06 and DD-RSH-CAM."}, {"member": "Pd", "note": "None is counted, though there may be one, in each method."}, {"member": "Ag", "note": "It is (+1/−1) in each method.", "r²SCAN": 4.56, "HSE06": 4.67, "DD-RSH-CAM": 5.61}, {"member": "Ta", "note": "It was also given starting structures that our other runs suggested, which other members may have lacked. At a charge of +5 and +4 it has taken one Sc's site in r²SCAN, so the atom without a site is the host's.", "r²SCAN": 4.92, "HSE06": 5.14, "DD-RSH-CAM": 6.15}, {"member": "W", "note": "None is counted, though there may be one, in each method. It was also given starting structures that our other runs suggested, which other members may have lacked. At a charge of +6 and +5 it has taken one Sc's site in r²SCAN, so the atom without a site is the host's."}, {"member": "Pt", "note": "It is (0/−2) in each method.", "r²SCAN": 4.43, "HSE06": 4.58, "DD-RSH-CAM": 5.48}, {"member": "Au", "note": "It is (+1/−1) in each method. It has no larger supercell. It was also given starting structures that our other runs suggested, which other members may have lacked.", "r²SCAN": 3.86, "HSE06": 3.96, "DD-RSH-CAM": 4.82}], "agreement": {"margin": 0.05, "all methods": {"on_each_member's_sign": {"agree": 18, "disagree": 0}, "on_each_pair's_order": {"agree": 143, "disagree": 4, "too_close_to_tell": 6}}, "DD-RSH-CAM against r²SCAN": {"on_each_member's_sign": {"agree": 18, "disagree": 0}, "on_each_pair's_order": {"agree": 143, "disagree": 4, "too_close_to_tell": 6}, "mean_difference": 1.19, "mean_absolute_difference_as_percent_of_the_mean_size": 28.2, "mean_absolute_difference_in_changes_between_members_as_percent_of_their_mean_size": 20.3}, "HSE06 against r²SCAN": {"on_each_member's_sign": {"agree": 17, "disagree": 0}, "on_each_pair's_order": {"agree": 127, "disagree": 3, "too_close_to_tell": 6}, "mean_difference": 0.191, "mean_absolute_difference_as_percent_of_the_mean_size": 4.6, "mean_absolute_difference_in_changes_between_members_as_percent_of_their_mean_size": 9.1}}}, {"quantity": "formation energy from the elements at 0 K, with the Fermi level in mid-gap, in eV", "methods_and_checks": ["The guest comes from its element at 0 K, and any atom that it replaces returns to its own, so no compound limits their chemical potentials. The Fermi level is in the middle of HSE06's gap, and each method has its own lowest charge there. The elements have r²SCAN's structures and magnetic orders in each method, but for weak moments and moves worth under 0.05 eV, and any change that r²SCAN found in a larger supercell is added in each. Unless it's noted otherwise, the r²SCAN and rev-vdW-DF2 values are VASP's, shifted by our DFT code's difference from it on single points in r²SCAN. The HSE06 value comes from the same code and supercells as its levels, with no dispersion forces. The rev-vdW-DF2 value comes from single points in VASP on r²SCAN's structures and spins, at each charge within 0.5 eV of the lowest in r²SCAN. HSE06's and rev-vdW-DF2's formation energies haven't been checked against measurements."], "members": [{"member": "H", "r²SCAN": 0.24, "HSE06": 0.08, "rev-vdW-DF2": 0.35}, {"member": "Li", "r²SCAN": -0.73, "HSE06": -0.77, "rev-vdW-DF2": -0.62}, {"member": "B", "note": "The shift of VASP's values is 0.24 eV downwards. It was also given starting structures that our other runs suggested, which other members may have lacked. At a charge of −2 and −3 it has taken one O's site in r²SCAN, so the atom without a site is the host's.", "r²SCAN": 0.04, "HSE06": -0.44, "rev-vdW-DF2": 0.36}, {"member": "N", "note": "The charge in mid-gap is −1 in r²SCAN, 0 in HSE06, −1 in rev-vdW-DF2. At a charge of −3 it has taken one O's site in r²SCAN, so the atom without a site is the host's.", "r²SCAN": 4.31, "HSE06": 4.55, "rev-vdW-DF2": 3.93}, {"member": "F", "note": "At a charge of +3 and +1 it has taken one O's site in r²SCAN, so the atom without a site is the host's.", "r²SCAN": -2.67, "HSE06": -2.32, "rev-vdW-DF2": -2.64}, {"member": "Na", "r²SCAN": 0.97, "HSE06": 1.17, "rev-vdW-DF2": 1.17}, {"member": "Mg", "r²SCAN": -0.07, "HSE06": -0.01, "rev-vdW-DF2": 0.12}, {"member": "Al", "note": "It was also given starting structures that our other runs suggested, which other members may have lacked.", "r²SCAN": -0.02, "HSE06": -0.27, "rev-vdW-DF2": 0.42}, {"member": "Si", "note": "The shift of VASP's values is 0.34 eV downwards.", "r²SCAN": 1.18, "HSE06": 0.73, "rev-vdW-DF2": 1.74}, {"member": "P", "note": "At a charge of −1 it has taken one O's site in r²SCAN, so the atom without a site is the host's.", "r²SCAN": 3.48, "HSE06": 3.16, "rev-vdW-DF2": 3.69}, {"member": "Cl", "note": "The shift of VASP's values is 0.21 eV downwards. It was also given starting structures that our other runs suggested, which other members may have lacked. At a charge of +2 and +1 it has taken one O's site in r²SCAN, so the atom without a site is the host's.", "r²SCAN": 3.14, "HSE06": 3.43, "rev-vdW-DF2": 2.72}, {"member": "Ar", "note": "At a charge of +2 it has taken one O's site in r²SCAN, so the atom without a site is the host's. Its charges are probably the host's.", "r²SCAN": 5.69, "HSE06": 5.9, "rev-vdW-DF2": 5.29}, {"member": "K", "note": "It was also given starting structures that our other runs suggested, which other members may have lacked.", "r²SCAN": 3.33, "rev-vdW-DF2": 3.15}, {"member": "Ti", "note": "HSE06's value rests on elemental Ti, and a hybrid is poorly suited to a metal with partly filled d bands. The shift of VASP's values is 0.23 eV downwards.", "r²SCAN": 0.34, "HSE06": 0.04, "rev-vdW-DF2": 0.75}, {"member": "Cr", "note": "The charge in mid-gap is +3 in r²SCAN, +3 in HSE06, +2 in rev-vdW-DF2. HSE06's value rests on elemental Cr, and a hybrid is poorly suited to a magnetic metal.", "r²SCAN": 1.65, "HSE06": 1.35, "rev-vdW-DF2": 2.27}, {"member": "Fe", "note": "The charge in mid-gap is +1 in r²SCAN, +2 in HSE06, +2 in rev-vdW-DF2. HSE06's value rests on elemental Fe, and a hybrid is poorly suited to a magnetic metal.", "r²SCAN": 2.77, "HSE06": 2.11, "rev-vdW-DF2": 2.91}, {"member": "Co", "note": "HSE06's value rests on elemental Co, and a hybrid is poorly suited to a magnetic metal.", "r²SCAN": 2.26, "HSE06": 1.6, "rev-vdW-DF2": 2.75}, {"member": "Ni", "note": "The charge in mid-gap is +2 in r²SCAN, +2 in HSE06, +1 in rev-vdW-DF2. HSE06's value rests on elemental Ni, and a hybrid is poorly suited to a magnetic metal.", "r²SCAN": 2.59, "HSE06": 1.86, "rev-vdW-DF2": 3.11}, {"member": "Cu", "r²SCAN": 2.99, "rev-vdW-DF2": 3.0}, {"member": "Zn", "r²SCAN": 2.33, "HSE06": 2.32, "rev-vdW-DF2": 2.56}, {"member": "As", "note": "At a charge of +3 it has taken one Sc's site in r²SCAN, so the atom without a site is the host's. At a charge of −3 it has taken one O's site in r²SCAN, so the atom without a site is the host's.", "r²SCAN": 5.09, "HSE06": 5.14, "rev-vdW-DF2": 4.66}, {"member": "Mo", "note": "The charge in mid-gap is +3 in r²SCAN, +3 in HSE06, +1 in rev-vdW-DF2. HSE06's value rests on elemental Mo, and a hybrid is poorly suited to a metal with partly filled d bands. The shift of VASP's values is 0.23 eV downwards. It was also given starting structures that our other runs suggested, which other members may have lacked. At a charge of +6 and +5 it has taken one Sc's site in r²SCAN, so the atom without a site is the host's.", "r²SCAN": 3.75, "HSE06": 3.54, "rev-vdW-DF2": 3.75}, {"member": "Ru", "note": "HSE06's value rests on elemental Ru, and a hybrid is poorly suited to a metal with partly filled d bands. The shift of VASP's values is 0.21 eV downwards.", "r²SCAN": 3.48, "HSE06": 2.92, "rev-vdW-DF2": 3.7}, {"member": "Pd", "note": "The charge in mid-gap is +1 in r²SCAN, +1 in HSE06, 0 in rev-vdW-DF2. HSE06's value rests on elemental Pd, and a hybrid is poorly suited to a metal with partly filled d bands.", "r²SCAN": 4.63, "HSE06": 4.39, "rev-vdW-DF2": 4.47}, {"member": "Ag", "r²SCAN": 4.47, "HSE06": 4.58, "rev-vdW-DF2": 4.45}, {"member": "Ta", "note": "The charge in mid-gap is +4 in r²SCAN, +5 in HSE06, +4 in rev-vdW-DF2. HSE06's value rests on elemental Ta, and a hybrid is poorly suited to a metal with partly filled d bands. The shift of VASP's values is 0.28 eV downwards. It was also given starting structures that our other runs suggested, which other members may have lacked. At a charge of +5 and +4 it has taken one Sc's site in r²SCAN, so the atom without a site is the host's.", "r²SCAN": 2.3, "HSE06": 2.17, "rev-vdW-DF2": 2.78}, {"member": "W", "note": "The charge in mid-gap is +2 in r²SCAN, +3 in HSE06, +1 in rev-vdW-DF2. HSE06's value rests on elemental W, and a hybrid is poorly suited to a metal with partly filled d bands. The shift of VASP's values is 0.22 eV downwards. It was also given starting structures that our other runs suggested, which other members may have lacked. At a charge of +6 and +5 it has taken one Sc's site in r²SCAN, so the atom without a site is the host's.", "r²SCAN": 4.91, "HSE06": 4.67, "rev-vdW-DF2": 4.92}, {"member": "Pt", "note": "HSE06's value rests on elemental Pt, and a hybrid is poorly suited to a metal with partly filled d bands.", "r²SCAN": 5.45, "HSE06": 5.45, "rev-vdW-DF2": 5.24}, {"member": "Au", "note": "It has no larger supercell. It was also given starting structures that our other runs suggested, which other members may have lacked.", "r²SCAN": 5.5, "HSE06": 5.67, "rev-vdW-DF2": 5.35}], "agreement": {"margin": 0.1, "all methods": {"on_each_member's_sign": {"agree": 24, "disagree": 2, "too_close_to_tell": 3}, "on_each_pair's_order": {"agree": 368, "disagree": 18, "too_close_to_tell": 20}}, "rev-vdW-DF2 against r²SCAN": {"on_each_member's_sign": {"agree": 26, "disagree": 0, "too_close_to_tell": 3}, "on_each_pair's_order": {"agree": 381, "disagree": 6, "too_close_to_tell": 19}, "mean_difference": 0.102, "mean_absolute_difference_as_percent_of_the_mean_size": 9.5, "mean_absolute_difference_in_changes_between_members_as_percent_of_their_mean_size": 14.5}, "HSE06 against r²SCAN": {"on_each_member's_sign": {"agree": 22, "disagree": 0, "too_close_to_tell": 5}, "on_each_pair's_order": {"agree": 329, "disagree": 9, "too_close_to_tell": 13}, "mean_difference": -0.15, "mean_absolute_difference_as_percent_of_the_mean_size": 10.0, "mean_absolute_difference_in_changes_between_members_as_percent_of_their_mean_size": 14.1}}}, {"quantity": "its charge with the Fermi level in mid-gap", "methods_and_checks": ["Each member is one guest atom in a supercell at one k-point, corrected for the cell's size, and usually by a larger cell in r²SCAN, which in narrow gaps has four. With VASP its structures were searched for in PBEsol and relaxed in r²SCAN, with rVV10 where that is named. The hybrids HSE06 and DD-RSH-CAM, in our DFT code, start mainly from those and from each other's, and r²SCAN's levels are set against HSE06's band edges, so the three aren't independent. Spin–orbit coupling is left out. Where an element has several sites, members may be on different ones. A value that isn't settled is left out, and the members' own records have further doubts. On 104 measured levels r²SCAN was 14% of the gap off on average, which passed our mark. It missed on 3d metals on a site and in Ge. On 105 measured levels HSE06 was 13% of the gap off on average, which passed our mark. It missed on 3d metals on a site, on interstitials and in Ge. On 98 measured levels DD-RSH-CAM was 16% of the gap off on average, which passed our mark. It missed on 3d metals on a site, on interstitials, in Ge, on single acceptors, on interstitial hydrogen and on 3d metals. The tests of the method as it's run here weren't blind: the calculation, and our rules for which values count, were refined after results on those cases had been seen, though nothing was fitted to them. In earlier blind tests against measurement, all three passed our mark on hydrogen and missed it on single donors, and r²SCAN passed it on 3d metals and missed it on single acceptors. In the tallies, a charge of 0 or two equal charges count as too close to tell."], "members": [{"member": "H", "r²SCAN": 1.0, "HSE06": 1.0, "DD-RSH-CAM": 1.0}, {"member": "Li", "r²SCAN": 1.0, "HSE06": 1.0, "DD-RSH-CAM": 1.0}, {"member": "B", "note": "It was also given starting structures that our other runs suggested, which other members may have lacked. At a charge of −2 and −3 it has taken one O's site in r²SCAN, so the atom without a site is the host's.", "r²SCAN": 3.0, "HSE06": 3.0, "DD-RSH-CAM": 3.0}, {"member": "N", "note": "At a charge of −3 it has taken one O's site in r²SCAN, so the atom without a site is the host's.", "r²SCAN": -1.0, "HSE06": 0.0, "DD-RSH-CAM": 0.0}, {"member": "F", "note": "At a charge of +3 and +1 it has taken one O's site in r²SCAN, so the atom without a site is the host's.", "r²SCAN": -1.0, "HSE06": -1.0, "DD-RSH-CAM": -1.0}, {"member": "Na", "r²SCAN": 1.0, "HSE06": 1.0, "DD-RSH-CAM": 1.0}, {"member": "Mg", "r²SCAN": 2.0, "HSE06": 2.0, "DD-RSH-CAM": 2.0}, {"member": "Al", "note": "It was also given starting structures that our other runs suggested, which other members may have lacked.", "r²SCAN": 3.0, "HSE06": 3.0, "DD-RSH-CAM": 3.0}, {"member": "Si", "r²SCAN": 4.0, "HSE06": 4.0, "DD-RSH-CAM": 4.0}, {"member": "P", "note": "At a charge of −1 it has taken one O's site in r²SCAN, so the atom without a site is the host's.", "r²SCAN": 3.0, "HSE06": 3.0, "DD-RSH-CAM": 3.0}, {"member": "Cl", "note": "It was also given starting structures that our other runs suggested, which other members may have lacked. At a charge of +2 and +1 it has taken one O's site in r²SCAN, so the atom without a site is the host's.", "r²SCAN": -1.0, "HSE06": -1.0, "DD-RSH-CAM": -1.0}, {"member": "Ar", "note": "At a charge of +2 it has taken one O's site in r²SCAN, so the atom without a site is the host's. Its charges are probably the host's.", "r²SCAN": 0.0, "HSE06": 0.0, "DD-RSH-CAM": 0.0}, {"member": "K", "note": "It was also given starting structures that our other runs suggested, which other members may have lacked.", "r²SCAN": 1.0, "DD-RSH-CAM": 1.0}, {"member": "Ti", "r²SCAN": 3.0, "HSE06": 3.0, "DD-RSH-CAM": 3.0}, {"member": "Cr", "r²SCAN": 3.0, "HSE06": 3.0, "DD-RSH-CAM": 3.0}, {"member": "Fe", "r²SCAN": 1.0, "HSE06": 2.0, "DD-RSH-CAM": 2.0}, {"member": "Co", "r²SCAN": 1.0, "HSE06": 1.0, "DD-RSH-CAM": 2.0}, {"member": "Ni", "r²SCAN": 2.0, "HSE06": 2.0, "DD-RSH-CAM": 2.0}, {"member": "Cu", "r²SCAN": 1.0}, {"member": "Zn", "r²SCAN": 2.0, "HSE06": 2.0, "DD-RSH-CAM": 2.0}, {"member": "As", "note": "At a charge of +3 it has taken one Sc's site in r²SCAN, so the atom without a site is the host's. At a charge of −3 it has taken one O's site in r²SCAN, so the atom without a site is the host's.", "r²SCAN": 1.0, "HSE06": 1.0, "DD-RSH-CAM": 3.0}, {"member": "Mo", "note": "It was also given starting structures that our other runs suggested, which other members may have lacked. At a charge of +6 and +5 it has taken one Sc's site in r²SCAN, so the atom without a site is the host's.", "r²SCAN": 3.0, "HSE06": 3.0, "DD-RSH-CAM": 3.0}, {"member": "Ru", "r²SCAN": 2.0, "HSE06": 2.0, "DD-RSH-CAM": 2.0}, {"member": "Pd", "r²SCAN": 1.0, "HSE06": 1.0, "DD-RSH-CAM": 1.0}, {"member": "Ag", "r²SCAN": 1.0, "HSE06": 1.0, "DD-RSH-CAM": 1.0}, {"member": "Ta", "note": "It was also given starting structures that our other runs suggested, which other members may have lacked. At a charge of +5 and +4 it has taken one Sc's site in r²SCAN, so the atom without a site is the host's.", "r²SCAN": 4.0, "HSE06": 5.0, "DD-RSH-CAM": 5.0}, {"member": "W", "note": "It was also given starting structures that our other runs suggested, which other members may have lacked. At a charge of +6 and +5 it has taken one Sc's site in r²SCAN, so the atom without a site is the host's.", "r²SCAN": 2.0, "HSE06": 3.0, "DD-RSH-CAM": 3.0}, {"member": "Pt", "r²SCAN": 0.0, "HSE06": 0.0, "DD-RSH-CAM": 0.0}, {"member": "Au", "note": "It has no larger supercell. It was also given starting structures that our other runs suggested, which other members may have lacked.", "r²SCAN": 1.0, "HSE06": 1.0, "DD-RSH-CAM": 1.0}], "agreement": {"all methods": {"on_each_member's_sign": {"agree": 25, "disagree": 0, "too_close_to_tell": 3}, "on_each_pair's_order": {"agree": 276, "disagree": 5, "too_close_to_tell": 97}}, "DD-RSH-CAM against r²SCAN": {"on_each_member's_sign": {"agree": 25, "disagree": 0, "too_close_to_tell": 3}, "on_each_pair's_order": {"agree": 276, "disagree": 4, "too_close_to_tell": 98}, "mean_difference": 0.25, "mean_absolute_difference_as_percent_of_the_mean_size": 14.3, "mean_absolute_difference_in_changes_between_members_as_percent_of_their_mean_size": 26.6}, "HSE06 against r²SCAN": {"on_each_member's_sign": {"agree": 24, "disagree": 0, "too_close_to_tell": 3}, "on_each_pair's_order": {"agree": 273, "disagree": 0, "too_close_to_tell": 78}, "mean_difference": 0.148, "mean_absolute_difference_as_percent_of_the_mean_size": 8.3, "mean_absolute_difference_in_changes_between_members_as_percent_of_their_mean_size": 16.3}}}, {"quantity": "the distance from the guest to its nearest atom at that charge, in Å", "methods_and_checks": ["It is VASP's, in the first supercell, after a search in PBEsol, and wasn't checked against measurement. Each functional relaxes from the last one's structure, and stops once it's predicted to gain under 8 meV more (16 in r²SCAN, after its first step), so distances may be a few hundredths of an Å off its own minimum, or still the last one's."], "members": [{"member": "H", "r²SCAN": 1.01}, {"member": "Li", "r²SCAN": 1.78}, {"member": "B", "note": "It was also given starting structures that our other runs suggested, which other members may have lacked. At a charge of −2 and −3 it has taken one O's site in r²SCAN, so the atom without a site is the host's.", "r²SCAN": 1.48}, {"member": "N", "note": "At a charge of −3 it has taken one O's site in r²SCAN, so the atom without a site is the host's.", "r²SCAN": 1.43}, {"member": "F", "note": "At a charge of +3 and +1 it has taken one O's site in r²SCAN, so the atom without a site is the host's.", "r²SCAN": 2.17}, {"member": "Na", "r²SCAN": 2.2}, {"member": "Mg", "r²SCAN": 2.06}, {"member": "Al", "note": "It was also given starting structures that our other runs suggested, which other members may have lacked.", "r²SCAN": 1.72}, {"member": "Si", "r²SCAN": 1.62}, {"member": "P", "note": "At a charge of −1 it has taken one O's site in r²SCAN, so the atom without a site is the host's.", "r²SCAN": 1.61}, {"member": "Cl", "note": "It was also given starting structures that our other runs suggested, which other members may have lacked. At a charge of +2 and +1 it has taken one O's site in r²SCAN, so the atom without a site is the host's.", "r²SCAN": 2.38}, {"member": "Ar", "note": "At a charge of +2 it has taken one O's site in r²SCAN, so the atom without a site is the host's. Its charges are probably the host's.", "r²SCAN": 2.43}, {"member": "K", "note": "It was also given starting structures that our other runs suggested, which other members may have lacked.", "r²SCAN": 2.36}, {"member": "Ti", "r²SCAN": 1.99}, {"member": "Cr", "r²SCAN": 1.99}, {"member": "Fe", "r²SCAN": 2.15}, {"member": "Co", "r²SCAN": 2.13}, {"member": "Ni", "r²SCAN": 2.07}, {"member": "Cu", "r²SCAN": 2.09}, {"member": "Zn", "r²SCAN": 2.08}, {"member": "As", "note": "At a charge of +3 it has taken one Sc's site in r²SCAN, so the atom without a site is the host's. At a charge of −3 it has taken one O's site in r²SCAN, so the atom without a site is the host's.", "r²SCAN": 2.05}, {"member": "Mo", "note": "It was also given starting structures that our other runs suggested, which other members may have lacked. At a charge of +6 and +5 it has taken one Sc's site in r²SCAN, so the atom without a site is the host's.", "r²SCAN": 2.08}, {"member": "Ru", "r²SCAN": 2.11}, {"member": "Pd", "r²SCAN": 2.17}, {"member": "Ag", "r²SCAN": 2.29}, {"member": "Ta", "note": "It was also given starting structures that our other runs suggested, which other members may have lacked. At a charge of +5 and +4 it has taken one Sc's site in r²SCAN, so the atom without a site is the host's.", "r²SCAN": 1.93}, {"member": "W", "note": "It was also given starting structures that our other runs suggested, which other members may have lacked. At a charge of +6 and +5 it has taken one Sc's site in r²SCAN, so the atom without a site is the host's.", "r²SCAN": 2.11}, {"member": "Pt", "r²SCAN": 2.0}, {"member": "Au", "note": "It has no larger supercell. It was also given starting structures that our other runs suggested, which other members may have lacked.", "r²SCAN": 2.02}]}]}